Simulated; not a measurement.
{"formula": "SiSe2", "space_group": "P2_1/c", "property": "band gap under pressure", "method": {"name": "r²SCAN+rVV10, from cells of slightly less and more volume with the shape and atoms relaxed, at 0 K", "program": "dft", "known_error": "In our tests of r²SCAN on nine mostly stiff crystals without moments, the gap's dE/d ln V was on average 1.0 eV from the measured one and its dE/dP 7 meV per GPa, though a soft crystal's error per GPa can be many times that."}, "notes": ["Its molecules, chains or layers are only weakly bound to one another, so the modulus, and any slope per GPa, is rough.", "The remaining notes are on the crystal's structure and ground state.", "A crystal with this formula and space group has been made, but this one began from another, predicted structure, and needn't have the same arrangement of atoms.", "The gap in r²SCAN+rVV10 is typically 20 to 30% too narrow, by our tests."], "structure": {"cell": {"a": 6.453, "b": 8.231, "c": 6.161, "beta": 102.83}, "sites": [["Si", "4e", 0.1232, 0.1351, 0.1182], ["Se", "4e", 0.236, 0.6093, 0.509], ["Se", "4e", 0.2567, 0.1354, 0.4944]], "relaxed_in": "r²SCAN+rVV10", "starting_structure": "a guess, made by putting other elements into another crystal's structure, and relaxing or resizing it with learned potentials"}, "values": {"gap_slope_with_pressure_meV_per_GPa": -134, "gap_slope_with_log_volume_eV": 2.12, "least_direct_gap_slope_with_log_volume_eV": 2.06, "hydrostatic_bulk_modulus_GPa": 15.9}, "ground_state": {"method": "r²SCAN+rVV10", "program": "dft", "energy_above_hull_meV_per_atom": 0, "band_gap_eV": 2.52, "magnetic_order": "none"}, "notes_on_the_results": {"notes": ["With 2% less and more volume (steps of 0.02 in ln V), and the shape and atoms relaxed, the pressure changes by +0.34 and −0.30 GPa, which is a bulk modulus of 15.9 GPa. Each 1% of volume changes a by 0.40%, b by 0.43% and c by 0.11%, and the angles too.", "The r²SCAN+rVV10 gap changes by −42 meV when squeezed and by +43 meV when stretched, so dE/d ln V is 2.12 eV and dE/dP is −133.8 meV per GPa.", "The least direct gap changes by −41 meV when squeezed and by +41 meV when stretched, so its dE/d ln V is 2.06 eV and its dE/dP is −129.6 meV per GPa."]}, "run_times": {"this_property": ["r²SCAN+rVV10 relaxation in a fixed cell, 9 runs (12 atoms, 126 k-points): from 10 s (1 step) to 31 s (5 steps) on 16 vCPUs (AMD EPYC), summing to 2.6 min.", "r²SCAN+rVV10 single point with band energies, 3 runs (12 atoms, 36 k-points): from 10 s (bands at 59 k-points) to 11 s (bands at 60 k-points) on 16 vCPUs (AMD EPYC), summing to 32 s.", "Together these used 50 vCPU-minutes."]}}